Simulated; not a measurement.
{"formula": "Sr2Ga2Ge3", "space_group": "Cmcm", "property": "orbital make-up of the electronic states", "method": {"name": "r²SCAN, with Löwdin's projections of the states", "program": "our DFT code", "known_error": "In our tests on 61 crystals, our DFT code and VASP agreed within 0.05 eV on a centre and 1 point on a share nine times in ten, but another choice of orbitals often changes a share by 10 to 60% of itself, and typically moves a centre by 0.1 eV, or by 0.3 for an early metal's d and 0.7 for a metal's p."}, "notes": ["Our DFT code projects the states on free atoms' orbitals, made orthogonal by Löwdin's method, and our own script averages over energy, so counts and shares are approximate.", "A shell's centre is the mean energy of the middle 80% of its filled states, over all its element's atoms, and its marks are the means around their 10% and 90% points. Its count includes its share of the bonds, so a formally empty shell has one too.", "Energies are from the Fermi level, and states are counted down to −17 eV. A shell may have gaps between its marks, so its centre is a mean and needn't be a level. Weight in a distant band can pull a mark far out, and the centre too.", "Densities of states are of both spins, and are converged to about 5%, except beside narrow peaks and in dips. Those at the Fermi level are averaged over about 0.1 eV, so beside a steep edge they take in its tail.", "The rest of the states lies in shells that aren't named, such as most elements' outer s, or in no orbital, as between the atoms. Most metals' empty p shells aren't projected on, so their neighbours' counts and shares take in part of that weight.", "The empty d shell of Sr is projected on for the shares, and not for the counts.", "The d shell of Sr is wide enough to take in part of the neighbours' states, so its weight at the Fermi level can be too high."], "structure": {"cell": {"a": 4.805, "b": 19.264, "c": 7.197}, "sites": [["Sr", "4c", 0, 0.0499, 0.25], ["Sr", "4c", 0, 0.8438, 0.25], ["Ga", "8f", 0, 0.3116, 0.5581], ["Ge", "4c", 0, 0.2203, 0.25], ["Ge", "8f", 0, 0.4394, 0.0731]], "relaxed_in": "r²SCAN", "starting_structure": "a calculated one from the Alexandria database"}, "values": {"filled_shells": {"Ga 4s": {"electrons_per_atom": 1.3, "centre_eV": -5.9, "lower_mark_eV": -10.0, "upper_mark_eV": -1.0}, "Ga 4p": {"electrons_per_atom": 2.0, "centre_eV": -3.89, "lower_mark_eV": -9.4, "upper_mark_eV": -0.7}, "Ge 4s": {"electrons_per_atom": 1.5, "centre_eV": -8.51, "lower_mark_eV": -10.9, "upper_mark_eV": -3.0}, "Ge 4p": {"electrons_per_atom": 3.1, "centre_eV": -2.96, "lower_mark_eV": -7.2, "upper_mark_eV": -0.8}}, "states_at_the_fermi_level_per_eV_per_atom": 0.34, "mean_states_per_eV_per_atom_in_ranges_from_the_fermi_level": {"−1.5 to 0 eV": 0.37, "−0.3 to 0 eV": 0.32, "0 to 0.3 eV": 0.39, "0 to 1.5 eV": 0.43}, "shares_at_the_fermi_level_percent": {"Ge 4p": 34, "Sr 4d": 24, "Ga 4p": 20, "Ga 4s": 11, "Ge 4s": 8, "the rest": 4}, "states_at_the_fermi_level_per_eV_per_atom_of_its_element": {"Sr 4d": 0.28, "Ga 4s": 0.13, "Ga 4p": 0.23, "Ge 4s": 0.059, "Ge 4p": 0.27}}, "ground_state": {"method": "r²SCAN", "program": "our DFT code", "energy_above_hull_meV_per_atom": 132, "magnetic_order": "none"}, "notes_on_the_results": {"notes": ["Within 1.5 eV of the Fermi level the density of states, per eV and atom and averaged over about 0.1 eV, is highest (0.56) at +0.75 eV. Within 1.5 eV of the Fermi level it is lowest (0.27) at −1.30 eV."]}, "run_times": {"this_property": ["Our DFT code, r²SCAN single point with density of states, 2 runs (14 atoms, 320 k-points, 1,764-point k-mesh for the density of states): 87 s to 1.7 min each on 16 vCPUs (Intel Xeon).", "Of these, the runs added for the analysis of the shells (methods run: r²SCAN) used 23 vCPU-minutes.", "Of these, the runs added for the analysis of the Fermi level (methods run: r²SCAN) used 27 vCPU-minutes.", "A calculation may also rest on runs that weren't added for it."]}}